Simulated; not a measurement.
{"formula": "Li2SeI6", "space_group": "R-3", "property": "spin–orbit splittings at the band edges", "method": {"name": "r²SCAN with spin–orbit coupling", "program": "dft", "known_error": "In our tests on 11 semiconductors with no atom heavier than tellurium, r²SCAN's split-off energies were typically 5% under the measured ones (in Carrier and Wei, arXiv:cond-mat/0403409), while its gaps are usually too narrow, and its spin splittings have had only one test against measurement (Sakano et al., arXiv:1205.3005)."}, "notes": ["The bands, and so the gap, were made self-consistent with spin–orbit coupling, with no atom moved.", "The crystal has an inversion, which with time reversal keeps every level twofold, so no band's spins are split.", "Coordinates of k are in the reciprocal axes of the conventional cell.", "The remaining notes are on the crystal's structure and ground state.", "The gap of a halide in r²SCAN+rVV10 is typically 25 to 35% too narrow, by our tests.", "With spin–orbit coupling a gap in r²SCAN+rVV10 is usually too narrow, so it needn't be nearer the real one than the gap without."], "values": {"r²SCAN_gap_without_the_coupling_eV": 1.79, "r²SCAN_gap_with_the_coupling_eV": 1.51, "valence_top_at": "near k = (0.17, 0.17, 0.25)", "conduction_bottom_at": "Γ", "valence_spin_splitting_meV": 0, "valence_spin_splitting_coefficient_α_eV_Å": 0, "conduction_spin_splitting_meV": 0, "conduction_spin_splitting_coefficient_α_eV_Å": 0}, "structure": {"cell": {"a": 7.159, "c": 20.012}, "sites": [["Li", "6c", 0, 0, 0.3314], ["Se", "3a", 0, 0, 0], ["I", "18f", 0.0072, 0.3239, 0.0827]], "relaxed_in": "r²SCAN+rVV10", "starting_structure": "a calculated one, made by putting other elements into a structure from the Materials Project or the Crystallography Open Database and relaxing it with the learned potential PET-OMat"}, "ground_state": {"method": "r²SCAN+rVV10", "program": "dft", "energy_above_hull_meV_per_atom": 15, "magnetic_order": "none"}, "notes_on_the_results": {"notes": ["Without the coupling, neither edge is a threefold level that lies clear of the other bands, so no split-off energy is given."]}, "run_times": {"this_property": ["r²SCAN single point, 2 runs (9 atoms): 8 s (50 k-points) and 17 s (162 k-points) on 4 vCPUs (Intel Xeon).", "r²SCAN single point with band energies, 3 runs (9 atoms, 50 k-points): from 16 s (bands at 38 k-points) to 37 s (bands at 61 k-points) on 4 vCPUs (Intel Xeon), summing to 84 s.", "r²SCAN+SOC single point with band energies (9 atoms, 50 k-points, with a search for the band edges over many further k-points): 20 s on 16 vCPUs (Intel Xeon).", "Together these used 13 vCPU-minutes."]}}